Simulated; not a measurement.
{"formula": "K2Ag2GeS4", "space_group": "Fddd", "property": "infrared spectrum", "method": {"name": "r²SCAN, from the harmonic vibrations at Γ and the Born charges", "program": "dft", "known_error": "In our tests of r²SCAN on 200 measured infrared and Raman lines of 41 crystals, half of the frequencies were within 1.6% and nine in ten within 7%, soft ones worst, but no intensity was compared with a measurement."}, "notes": ["By symmetry, the optical modes are 5Ag + 6B1g + 8B2g + 8B3g, seen in Raman spectra alone; 5B1u + 7B2u + 7B3u, seen in infrared spectra alone; and 5Au, seen in neither.", "Only a few kinds of bond are examined in naming a mode's motion, so it may also stretch others.", "The lines are at their harmonic, transverse frequencies. Stability away from Γ wasn't calculated. Intensities are areas, averaged over directions and for a mole of the formula as it's written. A relative one has the largest as 100, and is null where symmetry forbids the line. Brackets give the direction of the field that is absorbed. Only the main shares of the kinetic energy are given.", "The remaining notes are on the crystal's structure and ground state.", "The crystal's relaxation began in space group C2/c with 18 atoms in the primitive cell, and ended within 0.03 Å of the higher symmetry of space group Fddd.", "r²SCAN puts Cu's and Ag's filled d levels too high, so such a compound's gap is typically 0.6 to 1.1 eV too narrow, and can close."], "values": {"infrared_active_lines": 19, "strongest_line_cm-1": 348, "its_intensity_km_per_mol": 469, "total_intensity_km_per_mol": 1825, "highest_polar_longitudinal_frequency_cm-1": 386, "lines": [{"frequency_cm-1": 30, "symmetry": "B1g", "relative_intensity": null, "raman_active": true, "kinetic_energy": "Ag 97%"}, {"frequency_cm-1": 31, "symmetry": "B3g", "relative_intensity": null, "raman_active": true, "kinetic_energy": "K 57%, S 27%"}, {"frequency_cm-1": 37, "symmetry": "B2g", "relative_intensity": null, "raman_active": true, "kinetic_energy": "Ag 74%"}, {"frequency_cm-1": 38, "symmetry": "B3u (∥ a)", "relative_intensity": 6, "raman_active": false, "kinetic_energy": "Ag 71%, K 16%"}, {"frequency_cm-1": 46, "symmetry": "B2u (∥ b)", "relative_intensity": 6, "raman_active": false, "kinetic_energy": "Ag 44%, K 27%, S 22%"}, {"frequency_cm-1": 47, "symmetry": "B3g", "relative_intensity": null, "raman_active": true, "kinetic_energy": "Ag 81%"}, {"frequency_cm-1": 48, "symmetry": "B1u (∥ c)", "relative_intensity": 6, "raman_active": false, "kinetic_energy": "Ag 56%, S 20%"}, {"frequency_cm-1": 58, "symmetry": "B3g", "relative_intensity": null, "raman_active": true, "kinetic_energy": "Ag 61%, S 21%"}, {"frequency_cm-1": 59, "symmetry": "Ag", "relative_intensity": null, "raman_active": true, "kinetic_energy": "Ag 100%"}, {"frequency_cm-1": 63, "symmetry": "Au", "relative_intensity": null, "raman_active": false, "kinetic_energy": "Ag 99%"}, {"frequency_cm-1": 66, "symmetry": "B3u (∥ a)", "relative_intensity": 7, "raman_active": false, "kinetic_energy": "K 67%, Ag 27%"}, {"frequency_cm-1": 68, "symmetry": "B2g", "relative_intensity": null, "raman_active": true, "kinetic_energy": "K 67%, S 21%"}, {"frequency_cm-1": 73, "symmetry": "B2u (∥ b)", "relative_intensity": 2, "raman_active": false, "kinetic_energy": "Ag 38%, K 31%, S 25%"}, {"frequency_cm-1": 74, "symmetry": "B2g", "relative_intensity": null, "raman_active": true, "kinetic_energy": "Ag 62%, S 27%"}, {"frequency_cm-1": 80, "symmetry": "B3g", "relative_intensity": null, "raman_active": true, "kinetic_energy": "K 84%"}, {"frequency_cm-1": 92, "symmetry": "B3u (∥ a)", "relative_intensity": 0, "raman_active": false, "kinetic_energy": "K 90%"}, {"frequency_cm-1": 93, "symmetry": "B2u (∥ b)", "relative_intensity": 3, "raman_active": false, "kinetic_energy": "K 76%, Ag 19%"}, {"frequency_cm-1": 101, "symmetry": "B1g", "relative_intensity": null, "raman_active": true, "kinetic_energy": "Ge 50%, S 38%"}, {"frequency_cm-1": 104, "symmetry": "B2g", "relative_intensity": null, "raman_active": true, "kinetic_energy": "K 61%, Ag 19%"}, {"frequency_cm-1": 107, "symmetry": "Ag", "relative_intensity": null, "raman_active": true, "kinetic_energy": "K 78%, S 22%"}, {"frequency_cm-1": 112, "symmetry": "B2u (∥ b)", "relative_intensity": 14, "raman_active": false, "kinetic_energy": "K 35%, Ge 24%, S 22%"}, {"frequency_cm-1": 115, "symmetry": "B2g", "relative_intensity": null, "raman_active": true, "kinetic_energy": "K 55%, S 26%, Ge 17%"}, {"frequency_cm-1": 121, "symmetry": "B3u (∥ a)", "relative_intensity": 7, "raman_active": false, "kinetic_energy": "S 74%"}, {"frequency_cm-1": 124, "symmetry": "B1u (∥ c)", "relative_intensity": 17, "raman_active": false, "kinetic_energy": "K 60%, Ge 24%, S 16%"}, {"frequency_cm-1": 125, "symmetry": "B1g", "relative_intensity": null, "raman_active": true, "kinetic_energy": "K 89%"}, {"frequency_cm-1": 132, "symmetry": "Au", "relative_intensity": null, "raman_active": false, "kinetic_energy": "K 96%"}, {"frequency_cm-1": 139, "symmetry": "B3g", "relative_intensity": null, "raman_active": true, "kinetic_energy": "S 42%, K 37%"}, {"frequency_cm-1": 150, "symmetry": "B2g", "relative_intensity": null, "raman_active": true, "kinetic_energy": "S 68%, Ag 18%"}, {"frequency_cm-1": 154, "symmetry": "B2u (∥ b)", "relative_intensity": 6, "raman_active": false, "kinetic_energy": "S 69%"}, {"frequency_cm-1": 167, "symmetry": "B3u (∥ a)", "relative_intensity": 6, "raman_active": false, "kinetic_energy": "S 43%, Ge 37%, Ag 17%"}, {"frequency_cm-1": 171, "symmetry": "B3g", "relative_intensity": null, "raman_active": true, "kinetic_energy": "S 45%, Ge 40%"}, {"frequency_cm-1": 181, "symmetry": "Au", "relative_intensity": null, "raman_active": false, "kinetic_energy": "S 96%"}, {"frequency_cm-1": 190, "symmetry": "Ag", "relative_intensity": null, "raman_active": true, "kinetic_energy": "S 78%, K 22%"}, {"frequency_cm-1": 202, "symmetry": "B1u (∥ c)", "relative_intensity": 29, "raman_active": false, "kinetic_energy": "S 76%"}, {"frequency_cm-1": 202, "symmetry": "B1g", "relative_intensity": null, "raman_active": true, "kinetic_energy": "S 91%"}, {"frequency_cm-1": 232, "symmetry": "B1g", "relative_intensity": null, "raman_active": true, "kinetic_energy": "S 93%"}, {"frequency_cm-1": 232, "symmetry": "B1u (∥ c)", "relative_intensity": 0, "raman_active": false, "kinetic_energy": "S 99%"}, {"frequency_cm-1": 273, "symmetry": "Ag", "relative_intensity": null, "raman_active": true, "kinetic_energy": "S 100%"}, {"frequency_cm-1": 275, "symmetry": "Au", "relative_intensity": null, "raman_active": false, "kinetic_energy": "S 100%"}, {"frequency_cm-1": 292, "symmetry": "B3u (∥ a)", "relative_intensity": 31, "raman_active": false, "kinetic_energy": "S 72%, Ag 28%"}, {"frequency_cm-1": 297, "symmetry": "B3g", "relative_intensity": null, "raman_active": true, "kinetic_energy": "S 73%, Ag 27%"}, {"frequency_cm-1": 305, "symmetry": "B2u (∥ b)", "relative_intensity": 24, "raman_active": false, "kinetic_energy": "S 70%, Ag 24%"}, {"frequency_cm-1": 313, "symmetry": "B2g", "relative_intensity": null, "raman_active": true, "kinetic_energy": "S 73%, Ag 22%"}, {"frequency_cm-1": 333, "symmetry": "Au", "relative_intensity": null, "raman_active": false, "kinetic_energy": "S 100%", "motion": "stretches Ge–S"}, {"frequency_cm-1": 347, "symmetry": "Ag", "relative_intensity": null, "raman_active": true, "kinetic_energy": "S 100%", "motion": "stretches Ge–S"}, {"frequency_cm-1": 348, "symmetry": "B3u (∥ a)", "relative_intensity": 100, "raman_active": false, "kinetic_energy": "S 65%, Ge 35%", "motion": "stretches Ge–S"}, {"frequency_cm-1": 358, "symmetry": "B1u (∥ c)", "relative_intensity": 79, "raman_active": false, "kinetic_energy": "S 63%, Ge 37%", "motion": "stretches Ge–S"}, {"frequency_cm-1": 364, "symmetry": "B3g", "relative_intensity": null, "raman_active": true, "kinetic_energy": "S 70%, Ge 30%", "motion": "stretches Ge–S"}, {"frequency_cm-1": 368, "symmetry": "B2u (∥ b)", "relative_intensity": 47, "raman_active": false, "kinetic_energy": "S 62%, Ge 38%", "motion": "stretches Ge–S"}, {"frequency_cm-1": 383, "symmetry": "B2g", "relative_intensity": null, "raman_active": true, "kinetic_energy": "S 64%, Ge 36%", "motion": "stretches Ge–S"}, {"frequency_cm-1": 391, "symmetry": "B1g", "relative_intensity": null, "raman_active": true, "kinetic_energy": "S 68%, Ge 32%", "motion": "stretches Ge–S"}]}, "structure": {"origin_choice": 2, "cell": {"a": 6.378, "b": 13.378, "c": 21.075}, "sites": [["K", "16g", 0.125, 0.125, 0.3123], ["Ag", "16g", 0.125, 0.125, 0.5516], ["Ge", "8a", 0.125, 0.125, 0.125], ["S", "32h", 0.0668, 0.273, 0.4357]], "relaxed_in": "r²SCAN", "starting_structure": "a measured one from the Crystallography Open Database"}, "ground_state": {"method": "r²SCAN", "program": "dft", "energy_above_hull_meV_per_atom": 0, "magnetic_order": "none"}, "notes_on_the_results": {"notes": ["The Born charges, as means over directions and each element's atoms, are 1.25 for K, 0.79 for Ag, 2.83 for Ge and −1.73 for S. A line's dipole needn't follow from the mean Born charges, since their principal values run from 2.24 to 3.57 for Ge and from −2.55 to −1.17 for S."]}, "run_times": {"this_property": ["r²SCAN DFPT Γ-point phonons, permittivity and Born charges with their ground state (18 atoms, 48 k-points, further k-points of its own for the field's response): 74 s on 16 vCPUs (AMD EPYC).", "r²SCAN DFPT Γ-point phonons with their ground state (18 atoms, 144 k-points): 2.6 min on 16 vCPUs (AMD EPYC).", "Together these used 62 vCPU-minutes."]}}